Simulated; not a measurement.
{"material": "amorphous Nd₂O₃ on monolayer MoSe₂", "family": "amorphous insulators on monolayer channels", "design": {"channel": "MoSe2", "host": "Nd", "guest": null, "share": 0.4, "nitrogen": 0}, "what": "one periodic stack of partly crystallised Nd₂O₃ and monolayer MoSe₂, with two interfaces", "formula": "Mo12Nd44H8O70Se24", "method": "A stack is periodic, with one perfect trigonal prismatic sheet of 12 formula units between the two faces of a film of the insulator. The film was melted and quenched alone by the learned potential PET-MAD, with every mass set to 25 u, and four hydrogens on each face, which extra anions balance (two H₂O in an oxide). Restraints kept it within 21 Å, the anions apart, and each hydrogen on an anion near its face. That potential, with D3's dispersion, laid the sheet on the film and set the stack's height. Then r²SCAN+rVV10 relaxed its atoms for up to about eight steps at Γ, and r²SCAN at one other k-point lined up the sheet and the film's middle by the potentials at their atoms. The insulator's edges are medians over 6 cells of the glass alone, which PET-MAD quenched and r²SCAN relaxed. They are from PBE0 with 1/ε∞ of exact exchange, in one snapshot of PET-MAD's zero-point and 300 K vibrations. The sheet is cut from the 2H crystal, as r²SCAN+rVV10 relaxes that. Its edges are the free sheet's in HSE06, each moved as spin–orbit coupling moves r²SCAN's. The code is our DFT code, but for the crystal, the spin–orbit shifts and the glass's ε∞, which are VASP's.", "check_against_measurements": {"summary": "This method failed its check, against 20 barriers for holes by photoemission on MoS₂ and WS₂ of one or more layers. A change of insulator was 1.31 eV off (root mean square), where 0.5 was allowed and predicting no change gives 1.28. The values were 1.0 eV off, and the worst, one each of TiO₂ and ZnO, 2.5 eV. Three changes of channel on silica were 0.95 eV off, against 0.57. Six conduction edges by internal photoemission were from 0.4 eV too low to 1.4 eV too high. These figures are from before hydrogen was tethered to the anions in the melt. The channel's gap, which the barrier for electrons subtracts, is unchecked, as are the density, the permittivity and the bonds.", "properties": {}}, "known_limit": "Where our DFT code holds a lanthanide's 4f shell in the core, it uses pslibrary's PAW files with an added f projector. That projector was set by agreement with VASP, so a repeat in VASP isn't wholly independent.", "caveats": ["The barriers rest on the dipoles of the film's faces, which the potential and the assumed amount of hydrogen set, and the standard errors leave that out. The potential feels no long-range field, and nothing keeps a film unpolarised. So a stack's barriers are for the film's middle, between faces whose own can differ by 2 eV. An insulator that is grown on a sheet may meet it quite differently, and its screening of the sheet's gap isn't included.", "A stack has a gap if r²SCAN gives it over 0.3 eV at its one k-point. The others are averaged in, and the mean is unsound if they are the majority.", "The learned potential treated Nd as La. DFT has Nd with its 4f shell in the core, so the edges leave out any 4f levels.", "By our own rule, a cell is partly crystallised if its cations' strongest Bragg peak is over half a perfect crystal's. Glassy ones have 0.15 to 0.4 of it, and some lie between.", "The hybrid's gaps of these glasses can miss those of real films by about 2 eV either way. Silica's is 9.9 eV against a measured 8.9 (Afanas'ev and Stesmans, 2000).", "The quick quench leaves defects in some films, such as molecules of water, or silicon with under four anions."], "caution": "Some of these results are doubtful; see the notes after them.", "this_stack": {"electron_barrier_ev": 3.469, "hole_barrier_ev": -0.316, "r2scan_gap_at_one_k_point_ev": 0.529}, "mean_of_all_stacks": {"electron_barrier_ev": 3.216, "hole_barrier_ev": -0.063, "percent_with_a_gap": 87.5}, "partly_crystallised": true, "strongest_bragg_peak_of_the_cations": 0.783, "closest_pair_across_without_hydrogen": {"atoms": "Se–O", "angstrom": 2.84}, "hydrogens_on_no_anion": 0, "oxygens_with_two_or_more_hydrogens": 0, "quench_ps": 15.0, "structure_from_learned_potential": {"lattice_angstrom": [[11.46, 0.0, 0.0], [-5.73, 9.924, 0.0], [0.0, 0.0, 26.347]], "sites_fractional": [["Mo", 0.1522, 0.66, 0.0585], ["Se", 0.8204, 0.3297, 0.9958], ["Se", 0.8214, 0.3299, 0.1213], ["Mo", 0.3205, 0.9955, 0.0592], ["Se", 0.9867, 0.6609, 0.9956], ["Se", 0.9876, 0.6611, 0.1223], ["Mo", 0.1525, 0.1617, 0.0585], ["Se", 0.8216, 0.8283, 0.9963], ["Se", 0.8212, 0.8279, 0.1202], ["Mo", 0.3152, 0.4928, 0.0567], ["Se", 0.9868, 0.1619, 0.9952], ["Se", 0.9873, 0.1627, 0.1215], ["Mo", 0.4863, 0.8294, 0.0574], ["Se", 0.1507, 0.4949, 0.9941], ["Se", 0.1531, 0.4943, 0.121], ["Mo", 0.4879, 0.3298, 0.0586], ["Se", 0.153, 0.9938, 0.9966], ["Se", 0.1532, 0.9955, 0.1218], ["Mo", 0.6527, 0.6601, 0.0576], ["Se", 0.3191, 0.3274, 0.9955], ["Se", 0.3197, 0.3299, 0.1201], ["Mo", 0.8222, 0.9962, 0.0584], ["Se", 0.4859, 0.6618, 0.9949], ["Se", 0.4807, 0.658, 0.1178], ["Mo", 0.6556, 0.1639, 0.0589], ["Se", 0.3182, 0.8292, 0.9957], ["Se", 0.3205, 0.828, 0.1211], ["Mo", 0.8203, 0.4961, 0.0589], ["Se", 0.4886, 0.1615, 0.9971], ["Se", 0.4876, 0.1629, 0.1216], ["Mo", 0.9877, 0.8262, 0.0589], ["Se", 0.6534, 0.4944, 0.9948], ["Se", 0.6527, 0.4968, 0.122], ["Mo", 0.9873, 0.3293, 0.0581], ["Se", 0.6566, 0.998, 0.9957], ["Se", 0.6543, 0.9952, 0.1201], ["O", 0.3306, 0.391, 0.6679], ["O", 0.6036, 0.2432, 0.3767], ["Nd", 0.9065, 0.6778, 0.7968], ["O", 0.0094, 0.12, 0.71], ["O", 0.7188, 0.5158, 0.323], ["O", 0.8163, 0.7813, 0.742], ["Nd", 0.2583, 0.5498, 0.6452], ["O", 0.621, 0.8497, 0.7981], ["O", 0.2831, 0.791, 0.3748], ["Nd", 0.2465, 0.8884, 0.6197], ["O", 0.4146, 0.0215, 0.4455], ["O", 0.8565, 0.9578, 0.8713], ["Nd", 0.8672, 0.0006, 0.7833], ["O", 0.6326, 0.9409, 0.405], ["O", 0.7579, 0.1276, 0.7697], ["Nd", 0.5708, 0.937, 0.698], ["O", 0.6187, 0.7757, 0.2131], ["O", 0.9672, 0.5306, 0.3625], ["O", 0.0745, 0.8607, 0.438], ["O", 0.1871, 0.0217, 0.6712], ["Nd", 0.9325, 0.1285, 0.5384], ["Nd", 0.2213, 0.6609, 0.776], ["O", 0.2737, 0.1863, 0.801], ["O", 0.2049, 0.8944, 0.5361], ["Nd", 0.6822, 0.145, 0.4478], ["O", 0.6702, 0.1663, 0.6747], ["Nd", 0.2156, 0.3136, 0.7513], ["O", 0.4009, 0.6069, 0.5778], ["O", 0.9709, 0.4611, 0.2532], ["Nd", 0.5749, 0.6528, 0.7521], ["Nd", 0.4161, 0.0289, 0.3523], ["O", 0.6232, 0.2595, 0.5119], ["Nd", 0.1028, 0.0015, 0.2829], ["O", 0.0272, 0.5674, 0.8267], ["Nd", 0.047, 0.4116, 0.4111], ["Nd", 0.902, 0.6867, 0.383], ["O", 0.1775, 0.5631, 0.4773], ["Nd", 0.9165, 0.5667, 0.6641], ["Nd", 0.5218, 0.9193, 0.2381], ["Nd", 0.9704, 0.8253, 0.5296], ["Nd", 0.1139, 0.0943, 0.4223], ["O", 0.0885, 0.3188, 0.6003], ["O", 0.6769, 0.4474, 0.6557], ["O", 0.0889, 0.7409, 0.7349], ["Nd", 0.5947, 0.8251, 0.5757], ["O", 0.5615, 0.8151, 0.304], ["Nd", 0.3281, 0.4501, 0.4967], ["O", 0.4579, 0.518, 0.3267], ["O", 0.0816, 0.4285, 0.73], ["O", 0.4441, 0.3807, 0.5616], ["Nd", 0.222, 0.9824, 0.7551], ["O", 0.2997, 0.8761, 0.8247], ["Nd", 0.9153, 0.3507, 0.7994], ["O", 0.3417, 0.1799, 0.8952], ["O", 0.7093, 0.7106, 0.5391], ["O", 0.499, 0.4189, 0.7566], ["O", 0.0258, 0.7885, 0.3089], ["Nd", 0.4197, 0.691, 0.3694], ["O", 0.6512, 0.1005, 0.2867], ["O", 0.4712, 0.912, 0.6205], ["Nd", 0.6971, 0.7985, 0.4479], ["O", 0.4696, 0.6428, 0.449], ["O", 0.9134, 0.978, 0.4735], ["O", 0.2077, 0.5245, 0.334], ["O", 0.857, 0.3636, 0.6084], ["Nd", 0.379, 0.1536, 0.5072], ["O", 0.6655, 0.6148, 0.8355], ["O", 0.1881, 0.1973, 0.5081], ["O", 0.3851, 0.695, 0.7158], ["O", 0.0441, 0.918, 0.8137], ["O", 0.6811, 0.0229, 0.5246], ["O", 0.6339, 0.7547, 0.6598], ["Nd", 0.1091, 0.094, 0.8692], ["O", 0.919, 0.2921, 0.4858], ["Nd", 0.6062, 0.2932, 0.7242], ["O", 0.8252, 0.4582, 0.7468], ["O", 0.2008, 0.218, 0.2406], ["O", 0.6141, 0.2623, 0.8194], ["Nd", 0.23, 0.3422, 0.3184], ["O", 0.4495, 0.0183, 0.7444], ["Nd", 0.6711, 0.6828, 0.2864], ["O", 0.4597, 0.3584, 0.4617], ["Nd", 0.6265, 0.1585, 0.5894], ["O", 0.3293, 0.8915, 0.2725], ["O", 0.5104, 0.8761, 0.8911], ["O", 0.0298, 0.1028, 0.341], ["Nd", 0.5508, 0.0318, 0.8229], ["O", 0.0436, 0.2229, 0.8187], ["O", 0.9135, 0.5985, 0.5092], ["Nd", 0.9034, 0.9036, 0.6592], ["O", 0.8504, 0.2303, 0.3745], ["Nd", 0.673, 0.487, 0.5093], ["Nd", 0.4973, 0.3654, 0.8402], ["O", 0.0181, 0.0126, 0.5848], ["Nd", 0.2355, 0.7998, 0.4607], ["O", 0.3351, 0.5201, 0.8114], ["O", 0.7054, 0.5853, 0.4325], ["O", 0.2042, 0.3328, 0.4084], ["O", 0.9532, 0.7536, 0.6199], ["Nd", 0.5328, 0.4022, 0.3808], ["Nd", 0.6576, 0.7847, 0.8824], ["O", 0.3998, 0.1193, 0.5936], ["Nd", 0.2294, 0.2016, 0.6111], ["O", 0.1252, 0.6319, 0.6171], ["Nd", 0.0097, 0.4826, 0.5436], ["O", 0.7919, 0.0312, 0.6243], ["Nd", 0.7837, 0.017, 0.3352], ["O", 0.7716, 0.8005, 0.3622], ["Nd", 0.7822, 0.343, 0.3152], ["Nd", 0.9116, 0.2381, 0.6669], ["Nd", 0.1384, 0.6707, 0.2976], ["O", 0.2913, 0.1377, 0.3473], ["Nd", 0.5457, 0.524, 0.6256], ["O", 0.8662, 0.9238, 0.2612], ["H", 0.2288, 0.25, 0.2065], ["H", 0.9687, 0.4396, 0.2177], ["H", 0.6447, 0.7634, 0.1798], ["H", 0.8317, 0.9227, 0.2277], ["H", 0.3666, 0.1725, 0.9295], ["H", 0.3001, 0.5029, 0.8455], ["H", 0.2578, 0.85, 0.8576], ["H", 0.4635, 0.8707, 0.9222]]}, "structure_after_r2scan": {"lattice_angstrom": [[11.46, 0.0, 0.0], [-5.73, 9.924, 0.0], [0.0, 0.0, 26.347]], "sites_fractional": [["Mo", 0.1419, 0.6899, 0.0587], ["Se", 0.8084, 0.3565, 0.9966], ["Se", 0.81, 0.3583, 0.1231], ["Mo", 0.3087, 0.0233, 0.0589], ["Se", 0.9749, 0.6889, 0.9955], ["Se", 0.9761, 0.6905, 0.1223], ["Mo", 0.142, 0.19, 0.0591], ["Se", 0.8077, 0.8566, 0.9962], ["Se", 0.8102, 0.8566, 0.1214], ["Mo", 0.3071, 0.5232, 0.0584], ["Se", 0.9753, 0.1902, 0.9959], ["Se", 0.9765, 0.1906, 0.1227], ["Mo", 0.4761, 0.8577, 0.0582], ["Se", 0.1403, 0.5226, 0.9955], ["Se", 0.142, 0.5239, 0.1222], ["Mo", 0.4748, 0.3572, 0.0595], ["Se", 0.1421, 0.0235, 0.9955], ["Se", 0.1419, 0.0227, 0.122], ["Mo", 0.6405, 0.6893, 0.0591], ["Se", 0.3084, 0.3575, 0.9961], ["Se", 0.3079, 0.3575, 0.1222], ["Mo", 0.8096, 0.0243, 0.0595], ["Se", 0.4752, 0.6904, 0.995], ["Se", 0.4719, 0.6891, 0.1209], ["Mo", 0.6434, 0.191, 0.0605], ["Se", 0.3091, 0.8572, 0.9954], ["Se", 0.3092, 0.8567, 0.1218], ["Mo", 0.8088, 0.5238, 0.0594], ["Se", 0.4779, 0.1908, 0.9973], ["Se", 0.4742, 0.1898, 0.1227], ["Mo", 0.976, 0.856, 0.0585], ["Se", 0.6414, 0.5227, 0.9961], ["Se", 0.6417, 0.524, 0.1225], ["Mo", 0.9753, 0.3567, 0.0594], ["Se", 0.6449, 0.0269, 0.9968], ["Se", 0.642, 0.0222, 0.1229], ["O", 0.3018, 0.3659, 0.6609], ["O", 0.5927, 0.2194, 0.3739], ["Nd", 0.9541, 0.6954, 0.7794], ["O", 0.9989, 0.1064, 0.7062], ["O", 0.7305, 0.5071, 0.3264], ["O", 0.8256, 0.7907, 0.7428], ["Nd", 0.2492, 0.5404, 0.6431], ["O", 0.6293, 0.8596, 0.7949], ["O", 0.2803, 0.7709, 0.3806], ["Nd", 0.2412, 0.8795, 0.62], ["O", 0.4138, 0.0037, 0.4478], ["O", 0.8766, 0.956, 0.8661], ["Nd", 0.8714, 0.0081, 0.7797], ["O", 0.6349, 0.9217, 0.4102], ["O", 0.778, 0.147, 0.77], ["Nd", 0.5727, 0.9199, 0.6887], ["O", 0.5969, 0.7228, 0.217], ["O", 0.97, 0.5125, 0.3665], ["O", 0.0642, 0.8327, 0.4435], ["O", 0.2103, 0.0365, 0.6722], ["Nd", 0.9154, 0.1074, 0.5394], ["Nd", 0.2692, 0.6995, 0.7727], ["O", 0.2824, 0.1901, 0.7931], ["O", 0.2034, 0.8889, 0.5371], ["Nd", 0.6785, 0.127, 0.4495], ["O", 0.6606, 0.1528, 0.6754], ["Nd", 0.2088, 0.298, 0.7391], ["O", 0.4024, 0.5911, 0.5788], ["O", 0.9684, 0.4633, 0.2575], ["Nd", 0.5873, 0.6602, 0.749], ["Nd", 0.3993, 0.0067, 0.3587], ["O", 0.6257, 0.2486, 0.5121], ["Nd", 0.0854, 0.9891, 0.2955], ["O", 0.0613, 0.5848, 0.8161], ["Nd", 0.0457, 0.3905, 0.4133], ["Nd", 0.91, 0.6719, 0.3852], ["O", 0.1679, 0.5519, 0.4761], ["Nd", 0.9104, 0.5584, 0.6438], ["Nd", 0.5376, 0.8958, 0.2477], ["Nd", 0.97, 0.8151, 0.5329], ["Nd", 0.1096, 0.0765, 0.4298], ["O", 0.0743, 0.3078, 0.593], ["O", 0.6778, 0.4459, 0.6415], ["O", 0.134, 0.7631, 0.7284], ["Nd", 0.5912, 0.8042, 0.5736], ["O", 0.5683, 0.7955, 0.3132], ["Nd", 0.3319, 0.4326, 0.4993], ["O", 0.4679, 0.5016, 0.3373], ["O", 0.0831, 0.4089, 0.7154], ["O", 0.4448, 0.3721, 0.5642], ["Nd", 0.2557, 0.9965, 0.7504], ["O", 0.3235, 0.8761, 0.8349], ["Nd", 0.9591, 0.3698, 0.7866], ["O", 0.3369, 0.2435, 0.897], ["O", 0.7171, 0.7127, 0.538], ["O", 0.5135, 0.4312, 0.738], ["O", 0.0433, 0.7827, 0.3147], ["Nd", 0.4179, 0.6749, 0.3771], ["O", 0.6866, 0.0897, 0.283], ["O", 0.4604, 0.8896, 0.6176], ["Nd", 0.7049, 0.7789, 0.4497], ["O", 0.4751, 0.6287, 0.4535], ["O", 0.9122, 0.9645, 0.4761], ["O", 0.2116, 0.503, 0.339], ["O", 0.8429, 0.3381, 0.6044], ["Nd", 0.3874, 0.1427, 0.5074], ["O", 0.6209, 0.6042, 0.8347], ["O", 0.1978, 0.1785, 0.5102], ["O", 0.3981, 0.6758, 0.7098], ["O", 0.0775, 0.9187, 0.8087], ["O", 0.674, 0.0072, 0.5259], ["O", 0.6433, 0.7479, 0.6579], ["Nd", 0.1216, 0.0971, 0.8575], ["O", 0.9138, 0.2713, 0.4851], ["Nd", 0.6398, 0.3179, 0.7158], ["O", 0.8546, 0.4742, 0.7332], ["O", 0.2033, 0.1982, 0.2514], ["O", 0.5859, 0.2504, 0.8049], ["Nd", 0.2453, 0.3267, 0.3311], ["O", 0.4344, 0.9514, 0.7449], ["Nd", 0.6722, 0.6665, 0.2959], ["O", 0.4646, 0.3502, 0.4655], ["Nd", 0.6197, 0.1374, 0.588], ["O", 0.3456, 0.864, 0.2789], ["O", 0.5552, 0.9194, 0.8937], ["O", 0.0228, 0.0989, 0.3501], ["Nd", 0.5705, 0.0407, 0.8138], ["O", 0.0508, 0.2225, 0.8126], ["O", 0.8992, 0.5801, 0.5364], ["Nd", 0.8957, 0.8976, 0.6579], ["O", 0.8411, 0.2147, 0.3793], ["Nd", 0.6675, 0.473, 0.5201], ["Nd", 0.4858, 0.3685, 0.8244], ["O", 0.0107, 0.0044, 0.5849], ["Nd", 0.2311, 0.7853, 0.4659], ["O", 0.3171, 0.5021, 0.7982], ["O", 0.7233, 0.573, 0.4398], ["O", 0.2036, 0.3164, 0.4168], ["O", 0.981, 0.7723, 0.6239], ["Nd", 0.559, 0.4002, 0.389], ["Nd", 0.6663, 0.7971, 0.8742], ["O", 0.4005, 0.1066, 0.592], ["Nd", 0.2252, 0.1848, 0.605], ["O", 0.1237, 0.6195, 0.6099], ["Nd", 0.0054, 0.455, 0.5418], ["O", 0.7769, 0.0161, 0.6236], ["Nd", 0.7842, 0.0035, 0.3427], ["O", 0.7892, 0.7903, 0.3657], ["Nd", 0.787, 0.328, 0.3201], ["Nd", 0.905, 0.2282, 0.6621], ["Nd", 0.1448, 0.6553, 0.306], ["O", 0.2666, 0.1022, 0.3562], ["Nd", 0.5186, 0.5029, 0.634], ["O", 0.8553, 0.9041, 0.2655], ["H", 0.2491, 0.2408, 0.2203], ["H", 0.9774, 0.4256, 0.2262], ["H", 0.6644, 0.7414, 0.1917], ["H", 0.8424, 0.9376, 0.2335], ["H", 0.38, 0.2112, 0.9199], ["H", 0.2774, 0.4696, 0.8313], ["H", 0.2386, 0.8488, 0.8523], ["H", 0.458, 0.8764, 0.895]]}, "definitions": "The barrier for holes is the channel's valence edge less the insulator's, and that for electrons is the insulator's conduction edge less the channel's. By our own rule, the glass's valence edge passes over one filled level for every 20 anions, which in oxides usually puts it 0.2 to 0.7 eV under the highest, and with nitrogen can put it further. Its conduction edge passes over up to as many empty levels that are spread over fewer than ten atoms.", "notes_on_the_results": {"caveats": ["Half or more of this design's stacks partly crystallised, so its mean barriers aren't those of a wholly amorphous insulator."]}, "run_times": ["r²SCAN and HSE06 on the channel in our DFT code, 2 runs (3 to 12 atoms): 10 to 58 s each on 16 vCPUs (AMD EPYC).", "melt, quench and vibrations of the glass with PET-MAD, 6 runs (95 atoms): 1,860 to 2,078 s each on 4 vCPUs (AMD EPYC).", "r²SCAN relaxation of the glass in our DFT code, 6 runs (95 atoms): 143 to 691 s each on 16 vCPUs (AMD EPYC, Intel Xeon).", "levels of the glass in our DFT code, once with HSE06 and twice with dielectric-dependent PBE0, 6 runs (95 atoms): 255 to 420 s each on 16 vCPUs (AMD EPYC, Intel Xeon).", "melt and quench of the film with PET-MAD, 16 runs (122 atoms): 848 to 1,740 s each on 4 vCPUs (AMD EPYC, Intel Xeon).", "relaxation of the sheet on the film with PET-MAD and D3, 16 runs (158 atoms): 372 to 625 s each on 4 vCPUs (AMD EPYC).", "r²SCAN+rVV10 relaxation of the stack in our DFT code, 16 runs (158 atoms): 96 to 203 s each on 16 vCPUs (AMD EPYC, Intel Xeon)."]}